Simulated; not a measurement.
{"formula": "PbHg2O4", "space_group": "C2/m", "property": "relaxed structure and formation energy", "method": {"name": "r²SCAN", "program": "dft", "known_error": "On oxides and halides in our tests, it missed measured formation enthalpies by 0.07 eV per atom and volumes by 1% on average. Its competing phases and elements may have used any of our builds. Put on one zero, their energies agreed within 0.13 meV per atom in nine of ten, but about one magnetic run in fifty ended in another state."}, "notes": ["A learned potential took the relaxation's first steps, and DFT finished it. No distortion of lower symmetry was looked for, except any that an order of spins or orbitals brings, so the crystal may be unstable against one.", "The values with spin–orbit coupling rest on a further run, with no atom moved. All the others leave it out. In our tests on four compounds of Pb, formation energies lay 0.12 eV per atom below measured enthalpies on average without the coupling, and 0.03 below with it.", "The hull is built from a list of measured and predicted phases of these elements, in the same method. Most of those were relaxed by a learned potential and then loosely by DFT, which in a few left the potential's cell as it was.", "Without spin–orbit coupling, which lowers free atoms of Tl, Pb, Bi and Po, the cohesive energy is too high.", "A label such as O1 counts that element's sites, in the structure's order.", "The formation energy is relative to fcc Pb, solid Hg and O₂ molecules."], "caution": "Some of these results are doubtful; see the notes after them.", "structure": {"cell": {"a": 12.587, "b": 3.497, "c": 5.396, "beta": 112.52}, "sites": [["Pb", "2a", 0, 0, 0], ["Hg", "4i", 0.3067, 0, 0.2897], ["O", "4i", 0.1546, 0, 0.3459], ["O", "4i", 0.4436, 0, 0.179]], "relaxed_in": "r²SCAN", "before_relaxation": {"source": "a calculated one from the Alexandria database", "space_group": "C2/m", "cell": {"a": 12.761, "b": 3.576, "c": 5.51, "beta": 112.54}, "sites": [["Pb", "2a", 0, 0, 0], ["Hg", "4i", 0.3086, 0, 0.2985], ["O", "4i", 0.1537, 0, 0.3506], ["O", "4i", 0.4423, 0, 0.1727]]}}, "values": {"formation_energy_eV_per_atom": -0.617, "energy_above_hull_meV_per_atom": 27, "cohesive_energy_eV_per_atom": 2.78, "band_gap_eV": 0.3, "gap_is_direct": false, "least_direct_gap_eV": 0.77, "density_g_per_cm3": 10.18, "volume_Å3_per_atom": 15.67, "magnetic_order": "none", "formation_energy_with_spin_orbit_eV_per_atom": -0.586, "band_gap_with_spin_orbit_eV": 0.31, "least_direct_gap_with_spin_orbit_eV": 0.79, "dimensions_of_bonding": 3, "is_polar": false, "nearest_neighbours_Å": {"Hg–O": 2.03, "Pb–O": 2.12}, "neighbours": {"Pb": "6 O (2 at 2.12 and 4 at 2.24 Å) [PbO₆ octahedron, angles 77 to 103°]", "Hg": "4 O (1 at 2.03, 1 at 2.05 and 2 at 2.54 Å, the nearest two 172° apart) [HgO₄, with angles of 78, 87, 107 and 172°]", "O1": "3 Hg (1 at 2.05 and 2 at 2.54 Å) and 1 Pb at 2.12 Å", "O2": "1 Hg at 2.03 Å and 2 Pb at 2.24 Å"}, "shortest_distances_of_other_pairs_Å": {"Hg–Hg": 3.38, "Pb–Pb": 3.5, "Pb–Hg": 3.57}, "lowest_mixture_of_other_formulas": [{"formula": "HgO", "space_group": "Pnma", "share_of_atoms": 0.571, "formation_energy_eV_per_atom": -0.403, "structure_is_from": "the Materials Project"}, {"formula": "PbO2", "space_group": "P4_2/mnm", "share_of_atoms": 0.429, "formation_energy_eV_per_atom": -0.964, "structure_is_from": "the Materials Project"}], "energy_above_that_mixture_meV_per_atom": 27}, "notes_on_the_results": {"notes": ["With a gap as narrow as this crystal's, r²SCAN can put the wrong valley lowest, as it does in Ge.", "Through its 6 O, Pb shares edges with 2 Pb, and corners with 10 Hg. Through its 4 O, Hg shares edges with 2 Hg, and corners with 5 Pb and 2 Hg (Hg–O–Hg 87°).", "The strongest bonds, judged by their lengths, form layers, but the longer bonds between those, of which the shortest is Hg–O at 2.54 Å, add up to enough for the network to count as three-dimensional. They wouldn't if all were about 0.1 Å longer, so calling it three-dimensional says little about how firmly the layers hold.", "Learned potentials relaxed some other structures of this formula and put them higher, and DFT didn't calculate them, so one may still be lower. The nearest are in space groups Pbam and Fddd, and are estimated to lie about 15 and 105 meV per atom higher.", "The relaxed crystal is itself among the listed phases, one from Alexandria.", "No moments survive from a start with parallel spins.", "The band gap is indirect, from a point near k = (0, 0.31, 0.5) to Γ. The least direct gap lies at Γ. Here k is in the reciprocal axes of the conventional cell.", "Spin–orbit coupling changes the gap by at most a third, and on average narrows the direct gaps by under a third of the least one, so the bands are taken not to be inverted by it.", "In r²SCAN, a gap as narrow as this crystal's is often half the real one, or less."]}, "run_times": {"relaxation_and_ground_state": ["The learned potential PET-MAD, first guess at the structure, which DFT may not use (7 atoms): 10 s on 4 vCPUs (Intel Xeon).", "r²SCAN single point, 5 runs (7 atoms): from 5 s (135 k-points) to 8 s (384 k-points) on 4 vCPUs (Intel Xeon 6975P-C), summing to 31 s.", "r²SCAN relaxation, 2 runs (7 atoms): 24 s (384 k-points, 2 steps) and 36 s (200 k-points, 8 steps) on 4 vCPUs (Intel Xeon).", "r²SCAN single point with band energies, 2 runs (7 atoms, 192 k-points): 14 s (bands at 14 k-points) and 15 s (bands at 297 k-points) on 4 vCPUs.", "r²SCAN+SOC single point with band energies, 2 runs (7 atoms, 135 k-points): 12 s (bands at 13 k-points) and 24 s (with a search for the band edges over many further k-points) on 4 vCPUs.", "Together these used 11 vCPU-minutes."]}}